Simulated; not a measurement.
{"formula": "NaPt2Se3", "space_group": "P6_3mc", "property": "spin–orbit splittings at the band edges", "method": {"name": "r²SCAN with spin–orbit coupling", "program": "dft", "known_error": "In our tests on 11 semiconductors with no atom heavier than tellurium, r²SCAN's split-off energies were typically 5% under the measured ones (in Carrier and Wei, arXiv:cond-mat/0403409), while its gaps are usually too narrow, and its spin splittings have had only one test against measurement (Sakano et al., arXiv:1205.3005)."}, "notes": ["The bands, and so the gap, were made self-consistent with spin–orbit coupling, with no atom moved.", "Coordinates of k are in the reciprocal axes of the conventional cell.", "The remaining notes are on the crystal's structure and ground state.", "The gap in r²SCAN is typically 20 to 30% too narrow, by our tests.", "With spin–orbit coupling a gap in r²SCAN is usually too narrow, so it needn't be nearer the real one than the gap without."], "caution": "The crystal's structure or ground state is in some doubt; see the notes after the results.", "values": {"r²SCAN_gap_without_the_coupling_eV": 1.18, "r²SCAN_gap_with_the_coupling_eV": 1.02, "valence_top_at": "near k = (0.42, 0.17, 0)", "conduction_bottom_at": "M", "valence_spin_splitting_meV": 79, "valence_spin_splitting_coefficient_α_eV_Å": 0.44, "conduction_spin_splitting_meV": 0, "conduction_spin_splitting_coefficient_α_eV_Å": 0.06}, "structure": {"cell": {"a": 7.418, "c": 11.555}, "sites": [["Na", "2a", 0, 0, 0], ["Na", "2b", "1/3", "2/3", 0.1216], ["Pt", "2b", "1/3", "2/3", 0.8066], ["Pt", "6c", 0.1659, 0.8341, 0.314], ["Se", "6c", 0.16, 0.84, 0.7034], ["Se", "6c", 0.4988, 0.5012, 0.4194]], "relaxed_in": "r²SCAN", "starting_structure": "a calculated one from the Materials Project"}, "ground_state": {"method": "r²SCAN", "program": "dft", "energy_above_hull_meV_per_atom": 0, "magnetic_order": "none"}, "notes_on_the_results": {"notes": ["Without the coupling, neither edge is a threefold level that lies clear of the other bands, so no split-off energy is given.", "Spins at the valence edge: the band's two branches lie 79 meV apart. The edge lies 0.141 Å⁻¹ from M, where time reversal makes them meet, and 36 meV higher than the band there. Near M they part by 2αk, with a linear coefficient α of 0.44 eV Å along [0 1 0] and next to nothing across it. The spins keep mostly to one axis, along [2 1 0]. Their component along it makes up 100% of their squared length, with each direction of k weighted by its splitting squared. The points that are equivalent to it, or nearly, have other axes, and over them all the share is 50%. Rashba's pattern makes up 53% of the spins' squared length, with the same weights.", "Spins at the conduction edge: the band's two branches lie within 1 meV of each other. Near M they part by 2αk, with a linear coefficient α of 0.06 eV Å along [2 1 0] and next to nothing across it. The spins keep mostly to one axis, along [0 1 0]. Their component along it makes up 98% of their squared length, with each direction of k weighted by its splitting squared. The points that are equivalent to it, or nearly, have other axes, and over them all the share is 50%. Rashba's pattern makes up 65% of the spins' squared length, with the same weights.", "The remaining notes are on the crystal's structure and ground state.", "The ground state's band edges weren't searched for again with spin–orbit coupling, so its gap with that may be too wide."]}, "run_times": {"this_property": ["r²SCAN+SOC single point with band energies (24 atoms, 18 k-points, with a search for the band edges over many further k-points): 2.9 min on 16 vCPUs (AMD EPYC)."]}}